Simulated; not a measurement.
{"formula": "Ba5Pb3", "space_group": "I4/mcm", "property": "electric field gradients and quadrupole couplings", "method": {"name": "r²SCAN", "program": "dft", "known_error": "In our tests on 74 crystals, 83 quadrupole couplings of various elements lay typically 10% from the measured ones, and within 25% four times in five, though small ones can be far off."}, "notes": ["The gradients are for atoms at rest. Vzz is the tensor's principal value of largest size. A coupling is the size of eQVzz/h, for the isotope's tabulated quadrupole moment Q (Stone, IAEA, INDC(NDS)-0833, 2021). A site's number counts its element's sites in the structure's order.", "Spin–orbit coupling is left out, which can move the gradients at and beside Pb. In our tests it moved some heavy elements' by next to nothing, and Bi's in Bi₂Se₃ by over half.", "We haven't compared a gradient at Pb1 and Pb2 with measurement, so the known error doesn't cover it."], "caution": "The crystal's structure or ground state is in some doubt; see the notes after the results.", "values": {"sites": {"Ba1": {"Vzz_1e21_V_per_m2": 11.5, "asymmetry": 0.0, "Vzz_axis": "along c", "isotope": "137Ba", "quadrupole_coupling_size_MHz": 65.6, "highest_NQR_line_MHz": 32.8}, "Ba2": {"Vzz_1e21_V_per_m2": 7.06, "asymmetry": 0.29, "Vzz_axis": "towards a neighbouring Pb", "isotope": "137Ba", "quadrupole_coupling_size_MHz": 40.3, "highest_NQR_line_MHz": 20.4}, "Pb1": {"Vzz_1e21_V_per_m2": -0.62, "asymmetry": 0.0}, "Pb2": {"Vzz_1e21_V_per_m2": 45.9, "asymmetry": 0.16}}}, "structure": {"cell": {"a": 9.151, "c": 17.33}, "sites": [["Ba", "4c", 0, 0, 0], ["Ba", "16l", 0.1785, 0.6785, 0.1414], ["Pb", "4a", 0, 0, 0.25], ["Pb", "8h", 0.3811, 0.8811, 0]], "relaxed_in": "r²SCAN", "starting_structure": "a calculated one from the Materials Project"}, "ground_state": {"method": "r²SCAN", "program": "dft", "energy_above_hull_meV_per_atom": 20, "magnetic_order": "none"}, "notes_on_the_results": {"notes": ["At Pb1 and Pb2, a coarser mesh of k-points may change the gradient by up to a quarter, or by 0.04 × 10²¹ V/m² where it is small.", "The remaining notes are on the crystal's structure and ground state.", "Only estimates put some other structures of this formula higher, so one may still be lower. They rest partly on a stored DFT result in the DFT code's r²SCAN+rVV10, shifted by a fit to the scale of the DFT code's r²SCAN, and partly on a structure that a learned potential relaxed, and DFT didn't.", "Spin–orbit coupling takes the ground state's density of states at the Fermi level from 0.21 to 0.33 per eV per atom."]}, "run_times": {"this_property": ["r²SCAN single point with electric field gradients, 2 runs (16 atoms): 12 s (147 k-points) and 14 s (245 k-points) on 16 vCPUs (AMD EPYC)."]}}